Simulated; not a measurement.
{"formula": "CuAs2O4", "space_group": "P4_2/mbc", "property": "the elastic constants, and the bulk, shear and Young's moduli", "method": {"name": "small strains, starting from the crystal as relaxed in rVV10", "program": "VASP 6.6.1", "run_in": "rVV10", "as_run": ["VASP strained the relaxed crystal, in rVV10."], "by_quantity": ["bulk modulus: rVV10, Hill's mean"], "in_general": "The cell is strained slightly along each independent direction, its atoms are relaxed, and the elastic constants are read from the stresses, in the ground state's own method and magnetic order. The moduli are Hill's means for a dense polycrystal at 0 K. They say how a perfect crystal gives at first, and nothing of when it yields or breaks. Our DFT code, VASP or ABINIT gives the forces and stresses, and our own scripts fit the constants to them. Outside our DFT code they also relax the atoms, and they correct VASP's stress for its cutoff."}, "notes": ["VASP strained the relaxed crystal, in rVV10."], "caution": "Some of these results are doubtful; see the notes after them.", "values": {"bulk_modulus_in_GPa": 36, "shear_modulus_in_GPa": 10, "Young's_modulus_in_GPa": 27}, "structure": {"cell": {"a": 8.692, "c": 5.705}, "sites": [["Cu", "4d", 0, 0.5, 0.25], ["As", "8h", 0.1595, 0.1996, 0], ["O", "8g", 0.2008, 0.7008, 0.25], ["O", "8h", 0.1239, 0.4046, 0]], "relaxed_in": "rVV10", "starting_structure": "a measured one from the Crystallography Open Database"}, "notes_on_the_results": {"notes": ["Elastic constants in GPa (atoms relaxed under strains of about 1%, x along a and y in the plane of a and b): C₁₁ = 36.0, C₁₂ = 33.0, C₁₃ = 20.1, C₃₃ = 130, C₄₄ = 4.7, C₆₆ = 25.8.", "A polycrystal, by Hill's mean: bulk modulus 35.8 GPa, shear modulus 10.0 GPa, Young's modulus 27.4 GPa, Poisson's ratio 0.37. The crystal is so anisotropic that the mean is only a rough guide, since Reuss's and Voigt's bounds put the shear modulus between 4.3 and 15.6 GPa."]}, "run_times": {"this_calculation": ["The learned potential PET-OMat, finite-difference Hessian to precondition DFT's relaxation, 5 runs (28 atoms): 11 to 13 s each on 4 vCPUs (AMD EPYC), summing to 60 s.", "VASP, rVV10 relaxation in a fixed cell for the elastic constants, 5 runs (28 atoms, 128 k-points, spin-polarised): from 7.5 min (1 step) to 83 min (6 steps) on 32 vCPUs, summing to 3.4 h.", "VASP, rVV10 single point for the elastic constants (28 atoms, 128 k-points, spin-polarised): 5.3 min on 32 vCPUs (Intel Xeon).", "Together these used 113 vCPU-hours."]}}